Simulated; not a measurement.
{"molecule": "CoMe(CO)2", "what": "The cross section and rate for the ionisation of dicarbonyl(methyl)cobalt by electrons, with its polarisability, in the gas", "formula": "C3H3CoO2", "ligands": {"Me": "methyl", "CO": "carbonyl"}, "about": "Each species is calculated as one molecule in vacuum, in its lowest form found. Molecules are chosen to fill series, and some have never been made.", "series": ["The ions of MMe(CO)2, in the gas", "The ions of Co(CO)2X, in the gas", "The ions of CoMe(CO)ₙ, in the gas"], "method": {"structure": "The lowest form found of the neutral, a triplet, from starts that the learned potential OrbMol-v2 proposed. It was relaxed in ωB97X-D3(BJ), in PySCF.", "cross_section": "The binary-encounter-Bethe (BEB) model of Kim and Rudd (Phys. Rev. A 50, 3954), a formula with no fitted constant, on the binding and kinetic energies of Hartree–Fock orbitals from PySCF 2.15.1. Those are in def2-TZVP. The level with the largest share (87%) of the orbital that ωB97X-D3(BJ)'s ion lacks is moved to ωB97M-V's vertical ionisation energy, as is any that lies above that, and the others keep Hartree–Fock's energies, which are often too deep. The rates depend strongly on those levels, so they're rougher than the peak. It's the total over all the ions that a collision gives, but leaves out excitation followed by autoionisation. Orbitals of like energies are listed together. Atoms beyond Ne have that basis uncontracted, and SBKJC core potentials, after Huo and Kim (Chem. Phys. Lett. 319, 576). Ionisation from those cores is left out.", "on_G₀W₀'s_levels": "The same sum, on ωB97X-D3(BJ)'s orbitals in that basis, with their binding energies from PySCF's G₀W₀ (density-fitted, by analytic continuation), and with no level moved. Each estimates a band of the photoelectron spectrum, without spin–orbit coupling, though beyond about 20 eV a real band often breaks up into satellites. Levels that DFT puts deeper than 40 eV only keep DFT's energies, and are marked so. A level's make-up is Löwdin's, in the free atoms' orbitals. Each spin has levels of its own, which only roughly stand for the ion's multiplets.", "dipole_and_polarisability": "ωB97M-V without its VV10 term, in PySCF, with all electrons in x2c-TZVPPall and diffuse functions. The polarisability is the electronic part alone, from the dipole in small static fields."}, "checks_against_measurements": ["On 1 measured peak cross section of a transition metal's compound, BEB on Hartree–Fock's levels is off by 0.30 Å² (2.0%), but that is too few to judge. BEB on G₀W₀'s levels is off by 9.7%.", "The rates, and the cross sections away from the peak, aren't checked.", "On 23 measured first photoelectron bands of transition metals' compounds (mostly closed shells), G₀W₀ is off by a mean of 0.25 eV (2.6%) and at most 0.7 eV, which passes the limit of 5% that was set beforehand. Their deeper levels aren't checked.", "On 16 measured polarisabilities (of hydrides, halides, three metallocenes and OsO4), ωB97M-V is off by a mean of 0.31 Å³ (3.6%), which passes the limit of 6% that was set beforehand, as do its trends. It had no case like this one, so this counts as unchecked."], "doubts": ["Some of these results are doubtful; see the notes after them."], "vertical_ionisation_energy_eV": {"ωB97M-V": 8.17, "PBE0-D3(BJ)": 8.27, "r²SCAN-D4": 8.35, "B2GP-PLYP-D3(BJ)": 8.28, "CCSD(T)": 8.33}, "Hartree–Fock_orbitals_[binding_eV,kinetic_eV,electrons]": [[7.1, 56.3, 1, "moved to the ionisation energy"], [9.4, 34.9, 1, "moved to the ionisation energy"], [10.4, 36.9, 1], [13.0, 115.7, 1], [13.3, 54.7, 1], [13.6, 35.0, 1], [13.7, 25.1, 1], [13.9, 197.7, 1], [14.5, 106.6, 1], [14.7, 78.6, 1], [16.3, 67.1, 1], [16.4, 106.1, 1], [16.9, 182.7, 1], [17.0, 133.8, 1], [17.2, 54.2, 2], [17.5, 155.9, 1], [17.6, 86.8, 1], [18.1, 81.2, 1], [18.3, 55.5, 2], [18.7, 54.5, 1], [18.7, 160.4, 1], [18.9, 47.5, 1], [19.4, 132.3, 1], [20.5, 138.3, 1], [21.7, 85.1, 1], [22.1, 67.6, 1], [22.8, 75.9, 1], [22.9, 67.6, 1], [24.0, 34.4, 2], [40.8, 78.0, 2], [42.0, 78.2, 2], [76.4, 113.5, 2], [77.9, 114.2, 1], [85.0, 115.4, 1], [86.8, 116.7, 2], [120.9, 60.1, 1], [128.7, 61.0, 1], [306.3, 436.0, 4], [310.1, 436.1, 2], [562.3, 794.4, 4]], "BEB_cross_section_Å²": {"10 eV": 0.323, "12 eV": 0.752, "15 eV": 1.51, "20 eV": 3.2, "30 eV": 6.45, "50 eV": 9.59, "70 eV": 10.7, "100 eV": 10.9, "200 eV": 9.47, "500 eV": 6.07, "1000 eV": 3.83}, "its_peak": {"eV": 93, "Å²": 10.9}, "BEB_rate_coefficient_for_Maxwellian_electrons_m³_per_s": {"kT = 2 eV": {"value": 3.9e-16, "with_the_methods'_highest_and_lowest_ionisation_energies": [3.5e-16, 3.9e-16]}, "kT = 3 eV": {"value": 2.4e-15, "with_the_methods'_highest_and_lowest_ionisation_energies": [2.2e-15, 2.4e-15]}, "kT = 5 eV": {"value": 1.3e-14, "with_the_methods'_highest_and_lowest_ionisation_energies": [1.3e-14, 1.3e-14]}, "kT = 10 eV": {"value": 6.7e-14, "with_the_methods'_highest_and_lowest_ionisation_energies": [6.6e-14, 6.7e-14]}}, "on_G₀W₀'s_levels": {"G₀W₀_levels_[binding_eV,kinetic_eV,electrons,make-up]": [[8.1, 73.5, 1, "54% C 2p, 25% Co 3d"], [8.3, 54.3, 1, "63% C 2p"], [8.6, 178.5, 1, "84% Co 3d"], [8.8, 191.2, 1, "93% Co 3d"], [9.5, 118.6, 1, "55% Co 3d, 34% C 2p"], [9.6, 156.3, 1, "55% Co 3d"], [10.1, 176.0, 1, "78% Co 3d"], [10.2, 202.9, 1, "95% Co 3d"], [10.5, 167.1, 1, "76% Co 3d"], [11.0, 187.8, 1, "84% Co 3d"], [12.7, 27.9, 1, "57% C 2p, 37% H 1s"], [12.8, 32.8, 1, "56% C 2p, 36% H 1s"], [12.8, 50.5, 2, "50% C 2p, 31% H 1s"], [15.2, 56.8, 1, "40% C 2s, 28% C 2p"], [15.6, 87.7, 1, "29% Co 3d, 24% C 2s"], [16.6, 55.3, 9, "59% O 2p, 29% C 2p"], [16.8, 52.1, 1, "55% O 2p, 32% C 2p"], [19.7, 69.3, 4, "51% O 2p, 21% C 2s"], [20.7, 34.2, 2, "52% C 2s, 41% H 1s"], [35.7, 79.3, 4, "57% O 2s"], [67.2, 113.8, 3, "99% Co 3p", "DFT's"], [70.3, 115.0, 3, "99% Co 3p", "DFT's"], [105.4, 59.9, 1, "97% Co 3s", "DFT's"], [108.3, 60.4, 1, "97% Co 3s", "DFT's"], [280.6, 435.5, 4, "99% C 1s", "DFT's"], [283.5, 435.4, 2, "99% C 1s", "DFT's"], [525.9, 793.7, 4, "100% O 1s", "DFT's"]], "BEB_cross_section_Å²": {"10 eV": 0.328, "12 eV": 0.894, "15 eV": 2.0, "20 eV": 4.28, "30 eV": 8.24, "50 eV": 11.9, "70 eV": 13.1, "100 eV": 13.4, "200 eV": 11.6, "500 eV": 7.46, "1000 eV": 4.71}, "its_peak": {"eV": 92, "Å²": 13.4}, "BEB_rate_coefficient_for_Maxwellian_electrons_m³_per_s": {"kT = 2 eV": 4.6e-16, "kT = 3 eV": 3e-15, "kT = 5 eV": 1.7e-14, "kT = 10 eV": 8.6e-14}, "agreement": "Its first level, at 8.11 eV, is 1% below ωB97M-V's vertical ionisation energy without its spin–orbit shift. Its peak is 23% above that on Hartree–Fock's levels, and its rate at kT = 3 eV is 26% above theirs."}, "in_ωB97M-V": {"dipole_moment_D": 2.07, "mean_polarisability_Å³": 11.2}, "atoms_in_ωB97X-D3(BJ)_Å": "Co 0.000 0.000 0.000; C 1.642 -1.124 -0.116; H 2.544 -0.587 0.201; H 1.831 -1.494 -1.130; H 1.548 -2.004 0.534; C -1.703 0.218 0.766; O -2.725 0.323 1.243; C 0.108 1.540 -1.109; O 0.297 2.412 -1.806", "notes_on_the_results": {"doubts": ["In ωB97M-V, CoMe(CO)2⁺ at the neutral's structure is a mixture of spins (⟨S²⟩ is 1.45, against 0.75 for a pure doublet), and no energy is corrected for that."]}, "run_times": ["ωB97X-D3(BJ) relaxations of a neutral species, with its vibrations, and its single points in four functionals and with spin–orbit coupling, and its ions at that structure, its Hartree–Fock orbitals and its dipole in small fields, in PySCF (9 atoms): 2,726 s on 4 vCPUs (AMD EPYC).", "ωB97X-D3(BJ) single points of a neutral and its cation, with the neutral's Hartree–Fock orbitals and G0W0 levels, in PySCF (9 atoms): 152 s on 4 vCPUs (AMD EPYC)."]}